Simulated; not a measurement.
{"material": "VSb₂ on In₂AsP(001)", "family": "metallic compounds on III–V and II–VI semiconductors", "design": {"semiconductor": "In2AsP", "face": "(001)", "contact": "VSb2"}, "name": "VSb₂ on In₂AsP(001)", "semiconductor": "In2AsP", "semiconductor_face": "(001)", "contact": "VSb2", "contact_structure": "relaxed from COD 8100157", "contact_space_group": "I4/mcm", "spin": "none, so any magnetic order is left out", "terminating_element": null, "segregated_element": null, "method": "Periodic cells of alternating semiconductor and contact, each with two interfaces and its own orientation of the contact, which takes the strain. The learned potential PET-MAD chose each cell's endings and arrangement. Our DFT code then relaxed all but the semiconductor's middle in r²SCAN (PAW, 480 eV). A barrier joins r²SCAN's Fermi level to the bulk's HSE06 band edges through the electrostatic potential in that middle, with spin–orbit coupling in the valence edge. It and the interface energy are means of the cell's two interfaces. The interface energy is against the bulk semiconductor and the strained contact, whose strain energy is the learned potential's, at the chemical potentials given, which are in the middle of any range that is left free, and against the pure element for any added atoms. That with no reservoir has each cell at the potentials that favour it least, of those that the two crystals allow with the difference between the two mixed elements held as given. A relaxation has settled once its forces are under 0.12 eV/Å and the next step promises under 0.03 eV, or once they are under 0.35 eV/Å and two steps have gained under 0.03 eV.", "check_against_measurements": {"summary": "This method failed its comparison with measurements on such contacts. Against 47 published barriers of cleanly laid contacts on III–V crystals, nearly all pure metals and two on an antimony-covered face, it was 0.30 eV off (root mean square), and 0.19 eV too low on average. The difference between two contacts on one crystal was 0.22 eV off, which is worse than the 0.17 eV of predicting none, though the difference between two semiconductors under one metal did beat that. These compounds, the ordered alloys and interface energies are unchecked. So these values are this method's, and aren't known to be a real contact's.", "properties": {}}, "notes": ["arsenic's chemical potential is against its layers as r²SCAN relaxed them, which lie much further apart than in grey arsenic", "every interface is clean and at 0 K; the search lets the outer 3 to 4 Å of each crystal mix, which for a reactive metal can take up most or all of the contact, as that may be only 11 Å thick", "the search is short and can miss the lowest arrangement, and the barriers have no image lowering or band bending", "the k-mesh is shifted to leave out the zone's centre, so states at a band's very edge aren't sampled; a negative barrier means that the Fermi level lies in the band, and its size is rough", "VASP supplied the band edges' small steps from the k-mesh to the true extrema, and the spin–orbit shift", "the two mixed elements' chemical potentials differ as the energies of formation of InAs and InP do, or as nearly as the contact allows", "In₂AsP is an ordered crystal, which stands for the alloy with equal parts"], "caution": "Some of these results are doubtful; see the notes after them.", "electron_barrier_eV": 0.05, "hole_barrier_eV": 0.71, "hse06_band_gap_eV": 0.75, "interface_energy_J_per_m2": 0.64, "interface_energy_with_no_reservoir_J_per_m2": 0.72, "values_are": "means over the cells", "cells_without_a_result": 0, "barrier_standard_error_eV": 0.14, "barrier_standard_error_is": "from these cells' scatter", "chemical_potentials_against_the_elements_eV": {"In": -0.37, "As": -0.39, "P": -0.37, "V": -0.09, "Sb": -0.04}, "cells": [{"contact_face": "(101)", "contact_strains_percent": [-1.4, -3.0], "area_angstrom2": 108.3, "formula": "As28In54P26Sb51V24", "electron_barrier_eV": -0.09, "hole_barrier_eV": 0.85, "interface_energy_J_per_m2": 0.62, "k_mesh": [4, 2, 1], "largest_force_eV_per_angstrom": 0.117, "relaxation_settled": true, "thickest_mixed_layer_angstrom": 1.1, "contact_atoms": 75, "contact_atoms_over_3.6_angstrom_from_the_semiconductors": 49, "structure_from_the_learned_potential": {"lattice_angstrom": [[8.495, 0.0, 0.0], [0.0, 12.744, 0.0], [3.065, 1.709, 41.607]], "species": ["Sb", "Sb", "Sb", "Sb", "V", "V", "V", "V", "Sb", "Sb", "Sb", "Sb", "Sb", "Sb", "Sb", "Sb", "V", "V", "V", "V", "Sb", "Sb", "Sb", "Sb", "P", "P", "In", "In", "In", "In", "In", "In", "As", "As", "As", "As", "As", "As", "In", "In", "In", "In", "In", "In", "P", "P", "P", "P", "P", "P", "In", "In", "In", "In", "In", "In", "As", "As", "As", "As", "As", "As", "In", "In", "In", "In", "In", "In", "P", "P", "P", "P", "P", "P", "In", "In", "In", "In", "In", "In", "As", "As", "As", "As", "As", "As", "In", "In", "In", "In", "In", "In", "P", "P", "P", "P", "P", "P", "In", "In", "In", "In", "In", "In", "As", "As", "As", "As", "As", "As", "In", "In", "In", "In", "In", "In", "P", "P", "P", "P", "P", "P", "In", "In", "In", "In", "In", "In", "As", "As", "Sb", "As", "Sb", "Sb", "As", "Sb", "Sb", "Sb", "Sb", "V", "V", "V", "V", "Sb", "Sb", "Sb", "Sb", "Sb", "Sb", "Sb", "Sb", "V", "V", "V", "V", "Sb", "Sb", "Sb", "Sb", "Sb", "Sb", "Sb", "Sb", "V", "V", "V", "V", "Sb", "Sb", "Sb", "Sb", "Sb", "Sb", "Sb", "Sb", "V", "V", "V", "V", "Sb", "Sb", "Sb", "Sb"], "cartesian_positions_angstrom": [[4.94, -0.005, -17.397], [4.881, 6.353, -17.363], [0.708, 3.156, -17.208], [0.642, 9.579, -17.302], [2.285, 7.362, -16.99], [6.573, 10.609, -16.997], [6.552, 4.205, -16.925], [2.348, 0.976, -17.07], [8.187, 6.471, -16.554], [3.959, 3.188, -16.414], [3.962, 9.692, -16.416], [8.266, 0.073, -16.367], [2.407, 5.189, -15.044], [6.558, 8.495, -15.14], [6.634, 2.11, -15.052], [2.3, 11.762, -15.028], [4.211, 0.865, -14.922], [3.995, 7.382, -14.974], [8.264, 4.283, -14.85], [8.33, 10.511, -14.687], [1.58, 8.326, -14.454], [5.875, 11.513, -14.262], [5.747, 5.41, -14.108], [0.825, 2.194, -13.46], [8.108, 6.234, -13.39], [3.453, 2.181, -13.244], [0.054, 12.272, -12.394], [4.157, 8.258, -12.342], [8.302, 9.091, -12.105], [0.055, 4.303, -11.746], [4.366, 4.157, -11.903], [4.23, 12.794, -11.936], [6.492, -0.018, -10.613], [2.06, 8.56, -10.65], [6.204, 8.524, -10.593], [2.029, 12.64, -10.545], [2.243, 4.38, -10.37], [6.412, 4.196, -10.294], [6.351, 10.625, -8.977], [6.379, 2.005, -8.896], [6.37, 6.456, -8.94], [2.134, 10.569, -8.944], [2.122, 2.097, -8.99], [2.12, 6.549, -8.93], [8.495, 10.62, -7.501], [8.495, 2.124, -7.501], [8.495, 6.372, -7.501], [4.247, 10.62, -7.501], [4.247, 2.124, -7.501], [4.247, 6.372, -7.501], [0.0, 0.0, -6.048], [0.0, 4.248, -6.048], [0.0, 8.496, -6.048], [4.247, 0.0, -6.048], [4.247, 4.248, -6.048], [4.247, 8.496, -6.048], [6.371, 12.744, -4.501], [6.371, 4.248, -4.501], [6.371, 8.496, -4.501], [2.124, 12.744, -4.501], [2.124, 4.248, -4.501], [2.124, 8.496, -4.501], [6.371, 10.62, -2.952], [6.371, 2.124, -2.952], [6.371, 6.372, -2.952], [2.124, 10.62, -2.952], [2.124, 2.124, -2.952], [2.124, 6.372, -2.952], [8.495, 10.62, -1.5], [8.495, 2.124, -1.5], [8.495, 6.372, -1.5], [4.247, 10.62, -1.5], [4.247, 2.124, -1.5], [4.247, 6.372, -1.5], [0.0, 0.0, -0.047], [0.0, 4.248, -0.047], [0.0, 8.496, -0.047], [4.247, 0.0, -0.047], [4.247, 4.248, -0.047], [4.247, 8.496, -0.047], [6.371, 12.744, 1.5], [6.371, 4.248, 1.5], [6.371, 8.496, 1.5], [2.124, 12.744, 1.5], [2.124, 4.248, 1.5], [2.124, 8.496, 1.5], [6.371, 10.62, 3.048], [6.371, 2.124, 3.048], [6.371, 6.372, 3.048], [2.124, 10.62, 3.048], [2.124, 2.124, 3.048], [2.124, 6.372, 3.048], [8.495, 10.62, 4.501], [8.495, 2.124, 4.501], [8.495, 6.372, 4.501], [4.247, 10.62, 4.501], [4.247, 2.124, 4.501], [4.247, 6.372, 4.501], [0.0, 0.0, 5.954], [0.0, 4.248, 5.954], [0.0, 8.496, 5.954], [4.247, 0.0, 5.954], [4.247, 4.248, 5.954], [4.247, 8.496, 5.954], [6.371, 12.744, 7.501], [6.371, 4.248, 7.501], [6.371, 8.496, 7.501], [2.124, 12.744, 7.501], [2.124, 4.248, 7.501], [2.124, 8.496, 7.501], [6.353, 10.634, 8.98], [6.392, 2.116, 9.074], [6.346, 6.362, 9.077], [2.129, 10.635, 9.019], [2.112, 2.119, 9.006], [2.123, 6.36, 9.089], [8.456, 10.728, 10.387], [4.275, 10.602, 10.449], [4.199, 2.066, 10.463], [0.064, 2.138, 10.517], [8.474, 6.378, 10.571], [4.241, 6.252, 10.642], [0.0, 8.626, 11.823], [4.323, 8.476, 11.909], [4.214, 12.709, 11.95], [0.073, 0.008, 11.988], [8.489, 4.242, 12.049], [4.194, 4.036, 12.11], [6.413, 8.978, 13.427], [6.407, 3.316, 13.445], [2.145, 9.413, 13.507], [2.154, 12.078, 13.54], [6.372, 0.636, 13.789], [2.046, 4.175, 14.021], [6.857, 6.867, 14.52], [0.721, 1.834, 15.537], [0.748, 7.949, 15.565], [4.954, 5.03, 15.674], [4.886, 11.25, 15.634], [6.62, 2.755, 15.898], [6.644, 9.035, 16.019], [2.426, 12.336, 16.076], [2.464, 5.874, 16.205], [8.335, 11.192, 16.231], [4.066, 8.027, 16.301], [4.098, 1.662, 16.28], [8.347, 4.828, 16.456], [6.791, 0.513, 17.592], [2.485, 10.058, 17.63], [6.763, 6.868, 17.796], [2.568, 3.644, 17.734], [8.473, 2.717, 18.22], [4.212, 12.282, 18.2], [8.428, 9.088, 18.16], [4.207, 5.919, 18.274], [5.871, 3.707, 18.526], [1.599, 0.53, 18.532], [5.852, 10.096, 18.523], [1.618, 6.921, 18.622], [4.347, 1.715, 19.908], [0.075, 11.277, 19.892], [4.328, 8.108, 19.926], [0.089, 4.902, 19.946], [6.019, 5.914, 20.39], [1.76, 2.718, 20.313], [6.008, 12.275, 20.32], [1.746, 9.104, 20.339], [3.441, 4.893, 20.766], [7.679, 1.705, 20.71], [3.425, 11.277, 20.717], [7.67, 8.102, 20.734], [6.17, 3.715, 22.087], [1.924, 0.544, 22.087], [6.151, 10.106, 22.111], [1.91, 6.902, 22.135], [7.825, 5.893, 22.505], [3.592, 2.713, 22.496], [7.838, 12.273, 22.499], [3.556, 9.088, 22.451], [5.238, 6.873, 22.95], [1.048, 3.73, 22.944], [5.259, 0.516, 22.916], [0.995, 10.102, 22.927]]}, "structure_relaxed_in_r2scan": {"lattice_angstrom": [[8.495, 0.0, 0.0], [0.0, 12.744, 0.0], [2.98, 1.718, 41.591]], "species": ["Sb", "Sb", "Sb", "Sb", "V", "V", "V", "V", "Sb", "Sb", "Sb", "Sb", "Sb", "Sb", "Sb", "Sb", "V", "V", "V", "V", "Sb", "Sb", "Sb", "Sb", "P", "P", "In", "In", "In", "In", "In", "In", "As", "As", "As", "As", "As", "As", "In", "In", "In", "In", "In", "In", "P", "P", "P", "P", "P", "P", "In", "In", "In", "In", "In", "In", "As", "As", "As", "As", "As", "As", "In", "In", "In", "In", "In", "In", "P", "P", "P", "P", "P", "P", "In", "In", "In", "In", "In", "In", "As", "As", "As", "As", "As", "As", "In", "In", "In", "In", "In", "In", "P", "P", "P", "P", "P", "P", "In", "In", "In", "In", "In", "In", "As", "As", "As", "As", "As", "As", "In", "In", "In", "In", "In", "In", "P", "P", "P", "P", "P", "P", "In", "In", "In", "In", "In", "In", "As", "As", "Sb", "As", "Sb", "Sb", "As", "Sb", "Sb", "Sb", "Sb", "V", "V", "V", "V", "Sb", "Sb", "Sb", "Sb", "Sb", "Sb", "Sb", "Sb", "V", "V", "V", "V", "Sb", "Sb", "Sb", "Sb", "Sb", "Sb", "Sb", "Sb", "V", "V", "V", "V", "Sb", "Sb", "Sb", "Sb", "Sb", "Sb", "Sb", "Sb", "V", "V", "V", "V", "Sb", "Sb", "Sb", "Sb"], "cartesian_positions_angstrom": [[4.935, 0.01, -17.413], [4.869, 6.368, -17.376], [0.69, 3.158, -17.203], [0.651, 9.588, -17.322], [2.272, 7.375, -17.02], [6.586, 10.593, -16.981], [6.564, 4.222, -16.896], [2.338, 0.979, -17.116], [8.171, 6.49, -16.548], [3.937, 3.208, -16.425], [3.937, 9.701, -16.424], [8.218, 0.097, -16.45], [2.367, 5.24, -15.091], [6.533, 8.465, -15.111], [6.591, 2.111, -15.058], [2.229, 11.79, -15.102], [4.176, 0.862, -14.981], [3.997, 7.386, -14.995], [8.281, 4.271, -14.838], [8.269, 10.49, -14.752], [1.593, 8.325, -14.452], [5.805, 11.53, -14.279], [5.688, 5.347, -14.213], [0.849, 2.187, -13.473], [8.111, 6.222, -13.452], [3.445, 2.116, -13.226], [0.061, 12.25, -12.47], [4.174, 8.223, -12.357], [8.285, 9.088, -12.117], [0.043, 4.323, -11.771], [4.386, 4.113, -11.961], [4.232, 12.756, -11.886], [6.534, -0.006, -10.619], [2.055, 8.55, -10.656], [6.204, 8.518, -10.582], [1.989, 12.631, -10.536], [2.256, 4.375, -10.405], [6.399, 4.202, -10.312], [6.353, 10.63, -8.987], [6.382, 2.012, -8.912], [6.371, 6.45, -8.946], [2.133, 10.554, -8.95], [2.122, 2.099, -9.007], [2.12, 6.537, -8.945], [8.495, 10.62, -7.501], [8.495, 2.124, -7.501], [8.495, 6.372, -7.501], [4.247, 10.62, -7.501], [4.247, 2.124, -7.501], [4.247, 6.372, -7.501], [0.0, 0.0, -6.048], [0.0, 4.248, -6.048], [0.0, 8.496, -6.048], [4.247, 0.0, -6.048], [4.247, 4.248, -6.048], [4.247, 8.496, -6.048], [6.371, 12.744, -4.501], [6.371, 4.248, -4.501], [6.371, 8.496, -4.501], [2.124, 12.744, -4.501], [2.124, 4.248, -4.501], [2.124, 8.496, -4.501], [6.371, 10.62, -2.952], [6.371, 2.124, -2.952], [6.371, 6.372, -2.952], [2.124, 10.62, -2.952], [2.124, 2.124, -2.952], [2.124, 6.372, -2.952], [8.495, 10.62, -1.5], [8.495, 2.124, -1.5], [8.495, 6.372, -1.5], [4.247, 10.62, -1.5], [4.247, 2.124, -1.5], [4.247, 6.372, -1.5], [0.0, 0.0, -0.047], [0.0, 4.248, -0.047], [0.0, 8.496, -0.047], [4.247, 0.0, -0.047], [4.247, 4.248, -0.047], [4.247, 8.496, -0.047], [6.371, 12.744, 1.5], [6.371, 4.248, 1.5], [6.371, 8.496, 1.5], [2.124, 12.744, 1.5], [2.124, 4.248, 1.5], [2.124, 8.496, 1.5], [6.371, 10.62, 3.048], [6.371, 2.124, 3.048], [6.371, 6.372, 3.048], [2.124, 10.62, 3.048], [2.124, 2.124, 3.048], [2.124, 6.372, 3.048], [8.495, 10.62, 4.501], [8.495, 2.124, 4.501], [8.495, 6.372, 4.501], [4.247, 10.62, 4.501], [4.247, 2.124, 4.501], [4.247, 6.372, 4.501], [0.0, 0.0, 5.954], [0.0, 4.248, 5.954], [0.0, 8.496, 5.954], [4.247, 0.0, 5.954], [4.247, 4.248, 5.954], [4.247, 8.496, 5.954], [6.371, 12.744, 7.501], [6.371, 4.248, 7.501], [6.371, 8.496, 7.501], [2.124, 12.744, 7.501], [2.124, 4.248, 7.501], [2.124, 8.496, 7.501], [6.353, 10.634, 8.999], [6.416, 2.115, 9.09], [6.338, 6.358, 9.082], [2.144, 10.636, 9.041], [2.117, 2.117, 9.014], [2.132, 6.361, 9.094], [8.462, 10.759, 10.401], [4.285, 10.594, 10.483], [4.21, 2.052, 10.456], [0.082, 2.138, 10.535], [8.47, 6.379, 10.545], [4.241, 6.24, 10.645], [-0.015, 8.625, 11.788], [4.358, 8.45, 11.948], [4.198, 12.712, 11.982], [0.073, 0.018, 12.048], [8.528, 4.266, 12.05], [4.206, 4.006, 12.117], [6.45, 8.989, 13.452], [6.442, 3.393, 13.45], [2.122, 9.364, 13.466], [2.161, 12.04, 13.594], [6.353, 0.715, 13.779], [2.06, 4.189, 14.027], [6.872, 6.89, 14.58], [0.783, 1.848, 15.513], [0.798, 7.959, 15.603], [4.979, 5.002, 15.711], [4.89, 11.253, 15.67], [6.684, 2.768, 15.944], [6.681, 9.049, 16.063], [2.479, 12.366, 16.136], [2.514, 5.891, 16.253], [8.38, 11.199, 16.279], [4.136, 7.996, 16.403], [4.156, 1.665, 16.345], [8.387, 4.848, 16.457], [6.8, 0.47, 17.64], [2.53, 10.049, 17.635], [6.798, 6.83, 17.842], [2.58, 3.638, 17.749], [8.44, 2.711, 18.187], [4.21, 12.282, 18.24], [8.43, 9.083, 18.16], [4.229, 5.913, 18.325], [5.87, 3.712, 18.564], [1.592, 0.528, 18.544], [5.859, 10.085, 18.546], [1.633, 6.926, 18.651], [4.328, 1.734, 19.922], [0.073, 11.275, 19.88], [4.331, 8.124, 19.972], [0.077, 4.916, 19.941], [6.001, 5.913, 20.41], [1.727, 2.718, 20.297], [5.998, 12.277, 20.325], [1.723, 9.106, 20.362], [3.392, 4.91, 20.766], [7.645, 1.721, 20.706], [3.381, 11.29, 20.709], [7.648, 8.112, 20.747], [6.123, 3.712, 22.08], [1.877, 0.535, 22.082], [6.115, 10.101, 22.105], [1.858, 6.889, 22.149], [7.778, 5.896, 22.52], [3.516, 2.714, 22.454], [7.797, 12.274, 22.476], [3.504, 9.096, 22.46], [5.146, 6.865, 22.944], [0.963, 3.733, 22.921], [5.184, 0.509, 22.88], [0.928, 10.094, 22.932]]}}, {"contact_face": "(001)", "contact_strains_percent": [2.3, 2.2], "area_angstrom2": 90.2, "formula": "As25In54P25Sb32V14", "electron_barrier_eV": 0.18, "hole_barrier_eV": 0.57, "interface_energy_J_per_m2": 0.66, "k_mesh": [4, 4, 1], "largest_force_eV_per_angstrom": 0.109, "relaxation_settled": true, "thickest_mixed_layer_angstrom": 0.0, "contact_atoms": 46, "contact_atoms_over_3.6_angstrom_from_the_semiconductors": 30, "structure_from_the_learned_potential": {"lattice_angstrom": [[-8.495, 4.248, 0.0], [-4.247, -8.496, 0.0], [-4.014, -2.125, 43.002]], "species": ["V", "V", "V", "V", "Sb", "Sb", "Sb", "Sb", "Sb", "Sb", "Sb", "Sb", "V", "In", "In", "In", "In", "In", "P", "P", "P", "P", "P", "In", "In", "In", "In", "In", "As", "As", "As", "As", "As", "In", "In", "In", "In", "In", "P", "P", "P", "P", "P", "In", "In", "In", "In", "In", "As", "As", "As", "As", "As", "In", "In", "In", "In", "In", "P", "P", "P", "P", "P", "In", "In", "In", "In", "In", "As", "As", "As", "As", "As", "In", "In", "In", "In", "In", "P", "P", "P", "P", "P", "In", "In", "In", "In", "In", "As", "As", "As", "As", "As", "In", "In", "In", "In", "In", "P", "P", "P", "P", "P", "In", "In", "In", "In", "In", "As", "As", "As", "As", "As", "In", "In", "In", "In", "V", "Sb", "Sb", "Sb", "Sb", "Sb", "Sb", "Sb", "Sb", "V", "V", "V", "V", "Sb", "Sb", "Sb", "Sb", "Sb", "Sb", "Sb", "Sb", "V", "V", "V", "V", "Sb", "Sb", "Sb", "Sb", "Sb", "Sb", "Sb", "Sb"], "cartesian_positions_angstrom": [[-2.115, 0.031, -18.928], [-6.363, 2.155, -18.781], [-8.485, -2.094, -18.868], [-4.241, -4.22, -18.821], [-4.595, 0.302, -17.49], [-8.133, 4.009, -17.494], [-11.001, -1.772, -17.454], [-5.975, -2.402, -17.453], [-6.101, -5.967, -17.445], [-2.377, -2.461, -17.45], [-8.256, 0.449, -17.33], [-8.718, -4.626, -17.352], [-8.501, -2.094, -16.394], [-6.223, -0.971, -14.834], [-10.779, -3.315, -14.875], [-6.31, -7.051, -14.79], [-2.177, -1.407, -14.785], [-6.366, 2.092, -14.774], [-8.513, -2.114, -13.865], [-4.289, -2.011, -13.467], [-4.189, -6.47, -13.476], [-8.389, -6.352, -13.43], [-8.594, 2.128, -13.429], [-4.243, -4.242, -12.146], [-8.395, -4.156, -12.15], [-8.597, -0.068, -12.15], [-4.253, 0.052, -11.91], [-8.48, 4.22, -11.912], [-2.16, -4.276, -10.528], [-6.33, -4.21, -10.534], [-6.47, -0.002, -10.529], [-10.515, -4.237, -10.525], [-2.118, 0.006, -10.405], [-6.371, 2.127, -8.968], [-10.621, -2.137, -8.952], [-6.373, -6.324, -8.941], [-6.37, -2.101, -8.955], [-2.123, -2.158, -8.94], [-8.495, -6.372, -7.501], [-8.495, -2.124, -7.501], [-4.247, -6.372, -7.501], [-4.247, -2.124, -7.501], [-8.495, 2.124, -7.501], [-8.495, -4.248, -6.048], [-8.495, 0.0, -6.048], [-4.247, -4.248, -6.048], [-4.247, 0.0, -6.048], [0.0, 0.0, -6.048], [-10.618, -4.248, -4.501], [-10.618, 0.0, -4.501], [-6.371, -4.248, -4.501], [-6.371, 0.0, -4.501], [-2.124, 0.0, -4.501], [-6.371, 2.124, -2.952], [-10.618, -2.124, -2.952], [-6.371, -6.372, -2.952], [-6.371, -2.124, -2.952], [-2.124, -2.124, -2.952], [-8.495, -6.372, -1.5], [-8.495, -2.124, -1.5], [-4.247, -6.372, -1.5], [-4.247, -2.124, -1.5], [-8.495, 2.124, -1.5], [-8.495, -4.248, -0.047], [-8.495, 0.0, -0.047], [-4.247, -4.248, -0.047], [-4.247, 0.0, -0.047], [0.0, 0.0, -0.047], [-10.618, -4.248, 1.5], [-10.618, 0.0, 1.5], [-6.371, -4.248, 1.5], [-6.371, 0.0, 1.5], [-2.124, 0.0, 1.5], [-6.371, 2.124, 3.048], [-10.618, -2.124, 3.048], [-6.371, -6.372, 3.048], [-6.371, -2.124, 3.048], [-2.124, -2.124, 3.048], [-8.495, -6.372, 4.501], [-8.495, -2.124, 4.501], [-4.247, -6.372, 4.501], [-4.247, -2.124, 4.501], [-8.495, 2.124, 4.501], [-8.495, -4.248, 5.954], [-8.495, 0.0, 5.954], [-4.247, -4.248, 5.954], [-4.247, 0.0, 5.954], [0.0, 0.0, 5.954], [-10.618, -4.248, 7.501], [-10.618, 0.0, 7.501], [-6.371, -4.248, 7.501], [-6.371, 0.0, 7.501], [-2.124, 0.0, 7.501], [-6.329, 2.133, 9.061], [-10.633, -2.114, 9.064], [-6.418, -6.376, 9.049], [-6.378, -2.118, 9.019], [-2.118, -2.142, 9.048], [-4.266, -2.155, 10.452], [-8.476, -2.06, 10.488], [-4.297, -6.373, 10.497], [-8.466, 2.021, 10.494], [-8.488, -6.337, 10.58], [-0.075, -0.072, 11.826], [-4.323, -0.061, 11.933], [-4.352, -4.247, 11.956], [-8.336, -4.121, 11.98], [-8.348, -0.027, 12.081], [-10.631, -4.343, 13.283], [-2.153, -0.068, 13.424], [-2.15, -4.146, 13.448], [-6.296, -3.91, 13.77], [-6.284, -0.326, 13.776], [-10.77, -2.166, 14.623], [-6.974, -6.324, 14.685], [-5.589, 2.071, 14.695], [-3.218, -2.1, 14.818], [-6.004, -2.115, 15.79], [-7.803, -0.315, 17.133], [-7.925, -3.746, 17.134], [-4.444, -3.984, 17.209], [-5.708, -6.642, 17.273], [-4.31, -0.385, 17.273], [-1.576, -1.733, 17.314], [-6.563, 2.387, 17.344], [-10.624, -2.499, 17.364], [-12.5, -4.233, 18.674], [-6.109, -2.106, 18.638], [-10.382, 0.008, 18.716], [-8.248, -6.34, 18.731], [-2.299, 0.287, 20.007], [-8.597, -1.825, 19.98], [-8.52, 1.71, 20.018], [-6.392, -4.58, 19.972], [-3.746, -5.911, 20.06], [-5.855, 0.385, 20.009], [-9.93, -4.487, 20.026], [-3.62, -2.368, 19.97], [-12.495, -4.231, 21.258], [-6.132, -2.102, 21.433], [-10.373, 0.028, 21.434], [-8.248, -6.344, 21.414], [-4.368, -3.954, 22.8], [-6.551, 2.426, 22.794], [-10.65, -2.489, 22.839], [-4.26, -0.363, 22.794], [-1.603, -1.698, 22.833], [-7.995, -3.828, 22.792], [-7.888, -0.238, 22.811], [-5.708, -6.624, 22.795]]}, "structure_relaxed_in_r2scan": {"lattice_angstrom": [[-8.495, 4.248, 0.0], [-4.247, -8.496, 0.0], [-4.018, -2.128, 42.972]], "species": ["V", "V", "V", "V", "Sb", "Sb", "Sb", "Sb", "Sb", "Sb", "Sb", "Sb", "V", "In", "In", "In", "In", "In", "P", "P", "P", "P", "P", "In", "In", "In", "In", "In", "As", "As", "As", "As", "As", "In", "In", "In", "In", "In", "P", "P", "P", "P", "P", "In", "In", "In", "In", "In", "As", "As", "As", "As", "As", "In", "In", "In", "In", "In", "P", "P", "P", "P", "P", "In", "In", "In", "In", "In", "As", "As", "As", "As", "As", "In", "In", "In", "In", "In", "P", "P", "P", "P", "P", "In", "In", "In", "In", "In", "As", "As", "As", "As", "As", "In", "In", "In", "In", "In", "P", "P", "P", "P", "P", "In", "In", "In", "In", "In", "As", "As", "As", "As", "As", "In", "In", "In", "In", "V", "Sb", "Sb", "Sb", "Sb", "Sb", "Sb", "Sb", "Sb", "V", "V", "V", "V", "Sb", "Sb", "Sb", "Sb", "Sb", "Sb", "Sb", "Sb", "V", "V", "V", "V", "Sb", "Sb", "Sb", "Sb", "Sb", "Sb", "Sb", "Sb"], "cartesian_positions_angstrom": [[-2.119, 0.033, -18.948], [-6.368, 2.149, -18.81], [-8.487, -2.091, -18.902], [-4.246, -4.213, -18.886], [-4.614, 0.292, -17.532], [-8.118, 4.02, -17.536], [-10.977, -1.735, -17.431], [-6.0, -2.432, -17.426], [-6.134, -5.982, -17.458], [-2.357, -2.452, -17.47], [-8.246, 0.417, -17.362], [-8.734, -4.602, -17.373], [-8.498, -2.095, -16.434], [-6.226, -0.993, -14.806], [-10.777, -3.296, -14.856], [-6.3, -7.054, -14.791], [-2.186, -1.404, -14.794], [-6.36, 2.067, -14.754], [-8.509, -2.116, -13.834], [-4.281, -2.044, -13.458], [-4.189, -6.439, -13.471], [-8.387, -6.344, -13.436], [-8.592, 2.118, -13.446], [-4.242, -4.245, -12.112], [-8.384, -4.15, -12.158], [-8.612, -0.074, -12.161], [-4.258, 0.036, -11.929], [-8.475, 4.231, -11.936], [-2.152, -4.271, -10.51], [-6.339, -4.215, -10.516], [-6.477, -0.001, -10.535], [-10.512, -4.239, -10.53], [-2.118, 0.006, -10.423], [-6.371, 2.126, -8.976], [-10.62, -2.142, -8.956], [-6.374, -6.335, -8.946], [-6.368, -2.098, -8.959], [-2.121, -2.15, -8.944], [-8.495, -6.372, -7.501], [-8.495, -2.124, -7.501], [-4.247, -6.372, -7.501], [-4.247, -2.124, -7.501], [-8.495, 2.124, -7.501], [-8.495, -4.248, -6.048], [-8.495, 0.0, -6.048], [-4.247, -4.248, -6.048], [-4.247, 0.0, -6.048], [0.0, 0.0, -6.048], [-10.618, -4.248, -4.501], [-10.618, 0.0, -4.501], [-6.371, -4.248, -4.501], [-6.371, 0.0, -4.501], [-2.124, 0.0, -4.501], [-6.371, 2.124, -2.952], [-10.618, -2.124, -2.952], [-6.371, -6.372, -2.952], [-6.371, -2.124, -2.952], [-2.124, -2.124, -2.952], [-8.495, -6.372, -1.5], [-8.495, -2.124, -1.5], [-4.247, -6.372, -1.5], [-4.247, -2.124, -1.5], [-8.495, 2.124, -1.5], [-8.495, -4.248, -0.047], [-8.495, 0.0, -0.047], [-4.247, -4.248, -0.047], [-4.247, 0.0, -0.047], [0.0, 0.0, -0.047], [-10.618, -4.248, 1.5], [-10.618, 0.0, 1.5], [-6.371, -4.248, 1.5], [-6.371, 0.0, 1.5], [-2.124, 0.0, 1.5], [-6.371, 2.124, 3.048], [-10.618, -2.124, 3.048], [-6.371, -6.372, 3.048], [-6.371, -2.124, 3.048], [-2.124, -2.124, 3.048], [-8.495, -6.372, 4.501], [-8.495, -2.124, 4.501], [-4.247, -6.372, 4.501], [-4.247, -2.124, 4.501], [-8.495, 2.124, 4.501], [-8.495, -4.248, 5.954], [-8.495, 0.0, 5.954], [-4.247, -4.248, 5.954], [-4.247, 0.0, 5.954], [0.0, 0.0, 5.954], [-10.618, -4.248, 7.501], [-10.618, 0.0, 7.501], [-6.371, -4.248, 7.501], [-6.371, 0.0, 7.501], [-2.124, 0.0, 7.501], [-6.319, 2.133, 9.062], [-10.63, -2.115, 9.068], [-6.414, -6.376, 9.052], [-6.37, -2.119, 9.029], [-2.115, -2.143, 9.049], [-4.254, -2.154, 10.459], [-8.475, -2.054, 10.496], [-4.293, -6.364, 10.497], [-8.458, 2.025, 10.48], [-8.48, -6.333, 10.585], [-0.066, -0.069, 11.813], [-4.303, -0.059, 11.941], [-4.346, -4.249, 11.969], [-8.337, -4.111, 11.99], [-8.338, -0.013, 12.084], [-10.634, -4.329, 13.278], [-2.124, -0.081, 13.431], [-2.143, -4.122, 13.454], [-6.294, -3.905, 13.77], [-6.278, -0.316, 13.772], [-10.749, -2.153, 14.627], [-6.967, -6.322, 14.657], [-5.571, 2.08, 14.68], [-3.237, -2.09, 14.833], [-6.06, -2.096, 15.853], [-7.787, -0.304, 17.153], [-7.934, -3.734, 17.134], [-4.483, -3.961, 17.23], [-5.767, -6.635, 17.289], [-4.33, -0.389, 17.277], [-1.566, -1.751, 17.336], [-6.53, 2.402, 17.342], [-10.638, -2.478, 17.385], [-12.505, -4.23, 18.721], [-6.116, -2.106, 18.706], [-10.391, 0.009, 18.789], [-8.256, -6.341, 18.754], [-2.29, 0.282, 20.035], [-8.606, -1.836, 19.963], [-8.513, 1.728, 20.04], [-6.392, -4.597, 19.939], [-3.756, -5.925, 20.073], [-5.873, 0.4, 19.969], [-9.954, -4.477, 20.046], [-3.612, -2.353, 19.954], [-12.501, -4.227, 21.292], [-6.138, -2.097, 21.424], [-10.378, 0.039, 21.398], [-8.255, -6.337, 21.356], [-4.389, -3.959, 22.765], [-6.548, 2.413, 22.744], [-10.637, -2.487, 22.805], [-4.276, -0.373, 22.76], [-1.624, -1.701, 22.805], [-7.994, -3.823, 22.75], [-7.874, -0.235, 22.767], [-5.719, -6.608, 22.744]]}}], "notes_on_the_results": {"notes": ["at electron barriers under 0.10 eV the Fermi level is inside r²SCAN's own conduction band, whose electrons may hold the barrier up", "the search could add or remove atoms at the chemical potentials given, as if from a reservoir, and the interface energy includes what that gained; had the two crystals been their only source, with pure elements left over or the alloy's proportions shifted, the same cells would give 0.72 J/m², or less if those elements reacted in turn", "along (001) this ordered alloy is a stack of pure planes, and the search tried only three of each face's four endings, so which parent compound's layer meets the contact, and a surplus of up to a plane, may come from that limit or from only a slight preference"]}, "run_times": ["structure search with the learned potential PET-MAD, 2 runs (150 to 183 atoms): 769 to 806 s each on 16 vCPUs (AMD EPYC).", "r²SCAN relaxation in our DFT code (183 atoms): 200 s on 60 vCPUs (AMD EPYC).", "r²SCAN single point in our DFT code (183 atoms): 902 s on 60 vCPUs (Intel Xeon).", "r²SCAN relaxation in our DFT code (150 atoms): 151 s on 16 vCPUs (AMD EPYC).", "r²SCAN single point in our DFT code (150 atoms): 172 s on 60 vCPUs (Intel Xeon)."]}